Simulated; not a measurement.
{"formula": "LiCe2Br6", "space_group": "C2/m", "property": "Bader charges", "method": {"name": "r²SCAN+rVV10, with Bader's analysis of the density", "program": "our DFT code", "known_error": "In our tests on over 100 crystals, our DFT code's and VASP's mean charges of an element differed by 0.01 e in the median, and by about 0.3 e at most, in perchlorates, where our DFT code's match a calculation with all the electrons."}, "notes": ["Sites are numbered by element in the order of the structure's list, and are given only where an element's atoms differ by 0.05 e or more.", "A Bader charge is not an oxidation state: in a salt it's usually smaller, and in an alloy it also counts how the atoms share the space.", "Our own script averages the atoms' charges, and gives any maximum of the density on a bond between two like atoms of a non-metal or metalloid to those atoms.", "The remaining notes are on the crystal's structure and ground state.", "r²SCAN leaves the 4f electron of trivalent Ce at the Fermi level, which can make an insulator a metal. A partly filled 4f shell has several states in r²SCAN, and a calculation can end in one that is up to 0.1 eV per atom above the lowest.", "Beside the open 4f shell of trivalent Ce, Eu or Yb, the gap in r²SCAN+rVV10 usually opens at the 4f levels, and was 4 to 8 times too narrow in our tests on five oxides.", "r²SCAN+rVV10 can choose the wrong magnetic order, or give one to a crystal that really has none."], "caution": "The crystal's structure or ground state is in some doubt; see the notes after the results.", "structure": {"cell": {"a": 12.808, "b": 4.006, "c": 11.554, "beta": 110.7}, "sites": [["Li", "2a", 0, 0, 0], ["Ce", "4i", 0.3144, 0, 0.7024], ["Br", "4i", -0.0066, 0, 0.2367], ["Br", "4i", 0.207, 0, 0.1084], ["Br", "4i", 0.3532, 0, 0.4542]], "relaxed_in": "r²SCAN+rVV10", "starting_structure": "a calculated one from the Alexandria database"}, "values": {"mean_charges_e": {"Li": 0.9, "Ce": 1.77, "Br": -0.74}, "charges_of_unlike_sites_e": {"Br1": -0.76, "Br2": -0.76, "Br3": -0.71}, "mean_basin_volumes_Å3": {"Li": 4.5, "Ce": 22.1, "Br": 37.9}}, "ground_state": {"method": "r²SCAN+rVV10", "program": "our DFT code", "energy_above_hull_meV_per_atom": 65, "magnetic_order": "ferromagnetic", "kind_of_order_is_decided_in_this_method": false}, "notes_on_the_results": {"notes": ["The remaining notes are on the crystal's structure and ground state.", "The magnetic order is undecided, since the lowest states are too close to rank with confidence.", "A distortion to a lower symmetry shifts atoms by up to 0.07 Å, which is averaged out in the structure that is given."]}, "run_times": {"this_property": ["Our DFT code, r²SCAN+rVV10 single point with Bader charges, with its SCF unconverged (36 atoms, 45 k-points, spin-polarised): 23 min on 16 vCPUs (Intel Xeon).", "Our DFT code, r²SCAN+rVV10 single point with Bader charges (36 atoms, 45 k-points, spin-polarised): 52 min on 32 vCPUs (Intel Xeon).", "Together these used 34 vCPU-hours."]}}